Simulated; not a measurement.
{"formula": "BaCO3", "space_group": "Pnma", "property": "relaxed structure and ground state", "method": {"name": "optB86b-vdW", "program": "VASP 6.6.1", "in_general": "The crystal is relaxed with density functional theory in VASP, a plane-wave PAW code, using optB86b-vdW, a nonlocal van der Waals functional, with spin. DFT starts from a learned potential's guess (PET-MAD or PET-OMat) where that lies near the starting structure, and from the starting structure too where the guess goes far. A few collinear magnetic orders are tried wherever a moment survives, and the relaxation keeps the starting symmetry unless such an order lowers it. All this is at 0 K, for perfectly ordered crystals, without zero-point energy, spin–orbit coupling or a Hubbard U. VASP gives the energies, forces and stresses, and our own optimiser moves the atoms and the cell, with the stress corrected for the finite cutoff."}, "values": {"volume_Å3_per_atom": 15.02, "density_g_per_cm3": 4.36, "formation_energy_eV_per_atom": -2.421, "band_gap_eV": 4.42, "least_direct_gap_eV": 4.42, "magnetic_order": "none"}, "structure": {"cell": {"a": 6.318, "b": 5.337, "c": 8.912}, "sites": [["Ba", "4c", 0.2448, 0.25, 0.0835], ["C", "4c", 0.0859, 0.25, 0.7429], ["O", "4c", 0.0945, 0.25, 0.5973], ["O", "8d", 0.0857, 0.0392, 0.8159]], "relaxed_in": "optB86b-vdW", "starting_structure": "a measured one from the Crystallography Open Database", "before_relaxation": {"space_group": "Pnma", "cell": {"a": 6.434, "b": 5.315, "c": 8.904}, "sites": [["Ba", "4c", 0.2456, 0.25, 0.0836], ["C", "4c", 0.0783, 0.25, 0.7444], ["O", "4c", 0.0894, 0.25, 0.5989], ["O", "8d", 0.082, 0.0399, 0.8168]]}}, "measured": ["Measured at an unlisted temperature: a = 6.434 Å, b = 5.315 Å and c = 8.904 Å (Antao and Hassan, The Canadian Mineralogist, 2009; COD 9013804). The relaxed volume is 1.3% smaller. In the measured cell, the relaxed fractional coordinates put every atom within 0.06 Å of its measured place."], "notes_on_the_results": {"notes": ["Relaxed BaCO₃: space group Pnma, 20 atoms in the primitive cell, 15.02 Å³ per atom, 4.36 g/cm³", "Neighbours: Ba has 9 O at 2.73 to 2.86 Å. C has 3 O at 1.30 Å. O1 has 1 C at 1.30 Å and 3 Ba (1 at 2.73 and 2 at 2.86 Å). O2 has 1 C at 1.30 Å and 3 Ba (1 at 2.75, 1 at 2.80 and 1 at 2.82 Å). The shortest Ba–C distance is 3.20 Å.", "Formation energy: −2.421 eV per atom, from bcc Ba (space group Im-3m), graphite (space group P6_3/mmc) and O₂ molecules.", "Magnetism: no moments survive from a start with parallel spins.", "Band gap (optB86b-vdW): 4.42 eV, direct, at Γ."]}, "run_times": {"this_calculation": ["VASP, optB86b-vdW single point, 2 runs (20 atoms): 59 s (18 k-points, spin-polarised, light settings) and 68 s (72 k-points) on 32 vCPUs (AMD EPYC).", "The learned potential PET-OMat, finite-difference Hessian to precondition DFT's relaxation (20 atoms): 11 s on 4 vCPUs (Intel Xeon).", "VASP, optB86b-vdW relaxation (20 atoms, 18 k-points, 3 steps): 1.9 min on 32 vCPUs (AMD EPYC).", "VASP, optB86b-vdW single point with band energies (20 atoms, 36 k-points, bands at 84 k-points): 2.2 min on 32 vCPUs (AMD EPYC).", "Together these used 3.3 vCPU-hours."]}}